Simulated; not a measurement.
{"fragment": "Si2", "formula": "Si2", "face": "Rh(211)", "about": "Part of a survey of atoms and small clusters of C, B, Si and P, some with N or O, which a precursor or co-reactant might leave in the thermal atomic layer deposition of Rh on itself. The slab was cut from the crystal at rev-vdW-DF2's lattice (a = 3.811 Å), and is 8.4 Å thick, with its lowest 50% of atoms held. It has (111) terraces three atoms wide, between (100) steps. In rev-vdW-DF2's tests of this slab with Cl, CO and an adatom, a finer k-mesh than the energies' moved an energy of adsorption by up to 0.02 eV (1.3%), a wider cell (where the site was the same) by 0.006 eV (0.4%), and more held layers by 0.03 eV (1.7%), where the percentages are of those energies' mean size. The clean slab has no moment in rev-vdW-DF2, but r²SCAN+rVV10 has a magnetic state that is 2 meV an atom lower, which isn't used.", "method": "Plane-wave PAW DFT. rev-vdW-DF2 made the structures and vibrations, from starts that learned potentials proposed, and r²SCAN+rVV10, optB88-vdW and RPBE are single points on those structures. optB88-vdW is close kin to rev-vdW-DF2, so their agreement shows little, and RPBE has no dispersion, so it binds large fragments too weakly. A star marks what is adsorbed. Each fragment is alone in its cell on a clean face, where a film that grows is crowded and rough. Energies are electronic, with no zero-point energy unless they say so. The slab is Rh72, with its lowest 36 atoms held, in a cell of 1.07 nm² by 22.5 Å, with a dipole correction. Its k-mesh is 2×2 shifted for structures and 3×3 for energies, which are extrapolated from a Gaussian smearing of 0.2 eV. Each energy had a search for lower electronic states. rev-vdW-DF2's also tested for a magnet, and the other methods have spin only where it found one. Free molecules and solids were relaxed in rev-vdW-DF2 too, in cells and meshes of their own, and each method has one cutoff for them and the slab. Atoms count as bonded within 1.22 times the sum of their covalent radii plus 0.1 Å, and hollows of different stacking aren't told apart. Wavenumbers are with the slab held still, so by the reduced mass the stretch of a bond to one of its atoms is too low, by up to about half where that atom is much the lighter.", "search": "The learned potential PET-MAD relaxed 40 starts, which were made by docking it at random sites. It then tried 16 changes to the lowest. Another learned potential relaxed 48 more starts. DFT relaxed 2 of the proposed structures.", "known_errors": ["Against 9 binding energies of H, O and small molecules on Ru, Rh and Ir, derived from measurements, the mean absolute error was 0.33 eV (29% of the mean size) in rev-vdW-DF2, 0.49 (43%) in r²SCAN+rVV10, 0.33 (29%) in optB88-vdW and 0.29 (25%) in RPBE. In rev-vdW-DF2, all of them were too strong. RPBE's error is mostly that of NH₃ and two alkanes, which it binds too weakly or not at all. In rev-vdW-DF2, 7 differences between them of over 0.2 eV (0.61 on average) were 25% off, and 100% had the right sign. So rev-vdW-DF2 missed our pass mark (0.2 eV and 25%, with differences under 50% off and 85% right in sign). Trends between faces are barely tested. No measured case had a halogen, a precursor or a large ligand, or was on Mo or a compound.", "No measured case had B, Si, P, a bare cluster or a C–C scission, and the error in an energy of formation grows with each atom.", "A random 75 early fragments were searched again, about three times as hard and from another seed. In rev-vdW-DF2 that found a state over 0.1 eV lower (3% of a mean formation energy) in 6 of them, by at most 0.8 eV. The larger ones among them had had about 50 to 65 starts on PET-MAD, where later ones have 112."], "first_starts_that_became_something_else_on_PET-MAD": {"2 Si*": 21}, "formation_energy_eV": {"reaction": "2 SiH4(g) → Si2* + 4 H2(g)", "rev-vdW-DF2": -4.66, "r²SCAN+rVV10": -4.93, "optB88-vdW": -4.29, "RPBE": -3.88, "range": "1.05 eV, 24% of their mean size (0.64 eV without RPBE)", "signs": "agree"}, "formation_energy_per_atom_eV": {"rev-vdW-DF2": -2.33, "r²SCAN+rVV10": -2.47, "optB88-vdW": -2.14, "RPBE": -1.94}, "in_rev-vdW-DF2": {"bonded": "Si to 5 Rh (×2)", "bonds_to_the_slab_Å": {"Si1–Rh(s)": [2.35, 2.45, 2.45, 2.46, 2.51], "Si2–Rh(s)": [2.35, 2.45, 2.45, 2.46, 2.51]}, "own_bonds_Å": {"Si1–Si2": 2.91}, "bader_charge_e": 1.29, "bader_charges_e": {"Si1": 0.64, "Si2": 0.64}, "work_function_eV": {"clean": 5.15, "with_it": 5.18}, "d_band_centre_of_the_bonded_atoms_when_clean_eV": -1.77, "largest_move_of_a_slab_atom_Å": 0.21, "wavenumbers_cm-1": "206 231 235 244 289 290", "poses_and_their_eV_above_it_on_the_structures_mesh": [["Si to 5 Rh (×2)", 0.0], ["Si to 3 Rh; Si to 5 Rh", 1.05]], "structure_Å": "Si1 0.00 0.00 0.50; Si2 -2.26 1.84 0.50; Rh(s) 1.10 -0.70 -1.45; Rh(s) -1.02 1.05 -1.47; Rh(s) 1.38 1.82 -0.55; Rh(s) -2.36 -0.59 0.13; Rh(s) -0.32 -2.38 0.05; Rh(s) -3.17 2.78 -1.45; Rh(s) -0.75 3.55 -0.55; Rh(s) -4.53 1.05 0.05"}, "doubts": ["Some of these results are doubtful; see the notes after them."], "notes_on_the_results": {"doubts": ["It has Si and Si 2.91 Å apart, well beyond a single bond, so they're neighbours with at most a weak bond, and parting them may be no more than a hop."]}, "run_times": ["a search for a fragment's poses with the learned potential PET-MAD (74 atoms): 172 s on 16 vCPUs (Intel Xeon).", "relaxations with a learned potential, and not DFT (74 atoms): 9 s on one shared H100.", "rev-vdW-DF2 relaxation of a slab, 3 runs (72 to 74 atoms): 34 to 63 s each on 16 vCPUs (AMD EPYC, Intel Xeon).", "rev-vdW-DF2 single point on a slab, with a search for lower electronic states, 3 runs (72 to 74 atoms): 15 to 317 s each on 16 vCPUs (AMD EPYC).", "r²SCAN+rVV10 single point on a slab, with a search for lower electronic states, 2 runs (72 to 74 atoms): 139 to 147 s each on 16 vCPUs (AMD EPYC).", "optB88-vdW single point on a slab, with a search for lower electronic states, 2 runs (72 to 74 atoms): 33 to 60 s each on 16 vCPUs (AMD EPYC, Intel Xeon).", "RPBE single point on a slab, with a search for lower electronic states, 2 runs (72 to 74 atoms): 31 to 38 s each on 16 vCPUs (AMD EPYC).", "rev-vdW-DF2 force constants of an adsorbate by finite differences in the DFT code (74 atoms): 224 s on 16 vCPUs (Intel Xeon)."]}